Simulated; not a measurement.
{"formula": "Sn5Se6", "space_group": "C2/m", "property": "surface energy and work function", "of": {"face": "(1 0 -1)", "termination": "Sn5Se6, with Sn5Se6 at 2.91 Å beneath it as cut"}, "method": {"name": "r²SCAN+rVV10 on a slab", "program": "dft", "known_error": "In our r²SCAN tests, work functions were 0.2 eV too low on average and up to 0.7 (37 faces of 16 crystals), and five elements' mean surface energies within 21% of measurement; compounds' are untested."}, "notes": ["The surface stress is rough: in our test on one face of a metal, it went from 0.8 to 1.9 N/m with the mesh and the thickness.", "The cut breaks 9.8 Sn–Se (2.90 to 2.93 Å) bonds per nm², for the two new faces together.", "The slab is bare and stoichiometric. A learned potential (PET-OMat) chose its cut and starting positions, from which r²SCAN+rVV10 relaxed it. A reconstruction may have been missed, and no other thickness was tried.", "The values leave out spin–orbit coupling."], "caution": "Some of these results are doubtful; see the notes after them.", "values": {"surface_energy_J_per_m2": 0.33, "work_function_eV": 4.67, "tensile_surface_stress_averaged_over_directions_N_per_m": 0.1, "outer_atoms_move_out_from_slab_middle_A": {"Se": {"least": 0.01, "greatest": 0.39}, "Sn": {"least": -0.24, "greatest": 0.05}}}, "structure": {"cell": {"a": 7.126, "b": 12.371, "c": 7.151, "beta": 109.31}, "sites": [["Sn", "2a", 0, 0, 0], ["Sn", "4g", 0, 0.3317, 0], ["Sn", "4h", 0, 0.1635, 0.5], ["Se", "4i", 0.2434, 0, 0.7406], ["Se", "8j", 0.2459, 0.1698, 0.2474]], "relaxed_in": "r²SCAN+rVV10", "starting_structure": "a calculated one from the Alexandria database", "slab": {"atoms": 44, "thickness_A": 11.6, "surface_cell": {"a": 8.26, "b": 12.37, "gamma": 90.0}}}, "ground_state": {"method": "r²SCAN+rVV10", "program": "dft", "energy_above_hull_meV_per_atom": 46, "magnetic_order": "none"}, "notes_on_the_results": {"notes": ["The atoms of so soft a crystal can stay where the learned potential left them, with forces under the limit, so the outer atoms' moves are unsure."]}, "run_times": {"this_property": ["The learned potential PET-OMat, first guess at the structure, which DFT may not use (11 atoms): 13 s on 4 vCPUs (AMD EPYC).", "The learned potential PET-OMat, screening and relaxations of candidate slabs, 3 runs (at most 112 atoms): from 40 s (1 face) to 3.8 min (17 faces) on 16 vCPUs, summing to 5.3 min.", "r²SCAN+rVV10 relaxation in a fixed cell (44 atoms, 15 k-points, cell with vacuum, 9 steps): 78 s on 16 vCPUs (AMD EPYC).", "r²SCAN+rVV10 single point, 4 runs: from 27 s (11 atoms, 690 k-points) to 71 s (22 atoms, 400 k-points) on 16 vCPUs (AMD EPYC), summing to 3.5 min.", "r²SCAN+rVV10 relaxation in a fixed cell, 2 runs (44 atoms, cell with vacuum): 1.7 min (18 k-points, 6 steps) and 3.2 min (16 k-points, 8 steps) on 16 vCPUs (AMD EPYC).", "r²SCAN+rVV10 single point, 2 runs (44 atoms, cell with vacuum): 82 s (30 k-points) and 1.7 min (40 k-points) on 16 vCPUs (AMD EPYC).", "Together these used 4.8 vCPU-hours.", "These runs were for 3 cuts of its faces together."]}}